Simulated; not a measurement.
{"formula": "NaMg2V3O10", "space_group": "P-1", "property": "spin–orbit splittings at the band edges", "method": {"name": "r²SCAN with spin–orbit coupling", "program": "dft", "known_error": "In our tests on 11 semiconductors with no atom heavier than tellurium, r²SCAN's split-off energies were typically 5% under the measured ones (in Carrier and Wei, arXiv:cond-mat/0403409), while its gaps are usually too narrow, and its spin splittings have had only one test against measurement (Sakano et al., arXiv:1205.3005)."}, "notes": ["The bands, and so the gap, were made self-consistent with spin–orbit coupling, with no atom moved.", "The crystal has an inversion, which with time reversal keeps every level twofold, so no band's spins are split.", "Coordinates of k are in the reciprocal axes of the conventional cell.", "The remaining notes are on the crystal's structure and ground state.", "In a chromate or an alkali metal's vanadate, the gap in r²SCAN can be too wide, as four were by 15 to 23% in our tests."], "structure": {"cell": {"a": 6.735, "b": 6.76, "c": 9.597, "alpha": 104.83, "beta": 100.33, "gamma": 101.78}, "sites": [["Na", "2i", 0.1447, 0.0206, 0.3678], ["Mg", "2i", 0.2559, 0.4302, 0.7049], ["Mg", "2i", 0.2915, 0.8159, 0.9819], ["V", "2i", 0.2685, 0.3375, 0.0455], ["V", "2i", 0.2729, 0.5727, 0.3861], ["V", "2i", 0.3866, 0.9508, 0.6906], ["O", "2i", 0.0224, 0.2406, 0.0411], ["O", "2i", 0.0582, 0.6345, 0.322], ["O", "2i", 0.2231, 0.3963, 0.4764], ["O", "2i", 0.2267, 0.105, 0.6531], ["O", "2i", 0.2734, 0.7568, 0.7558], ["O", "2i", 0.2871, 0.4964, 0.9333], ["O", "2i", 0.371, 0.1318, 0.9871], ["O", "2i", 0.372, 0.9117, 0.2094], ["O", "2i", 0.4038, 0.481, 0.2429], ["O", "2i", 0.4339, 0.8068, 0.5189]], "relaxed_in": "r²SCAN", "starting_structure": "a measured one from the Crystallography Open Database"}, "values": {"r²SCAN_gap_without_the_coupling_eV": 3.22, "r²SCAN_gap_with_the_coupling_eV": 3.22, "valence_top_at": "zone-boundary point k = (0.5, −0.5, 0.5)", "conduction_bottom_at": "near k = (0, 0.33, −0.5)", "valence_spin_splitting_meV": 0, "valence_spin_splitting_coefficient_α_eV_Å": 0, "conduction_spin_splitting_meV": 0, "conduction_spin_splitting_coefficient_α_eV_Å": 0}, "ground_state": {"method": "r²SCAN", "program": "dft", "energy_above_hull_meV_per_atom": 0, "magnetic_order": "none"}, "notes_on_the_results": {"notes": ["Without the coupling, neither edge is a threefold level that lies clear of the other bands, so no split-off energy is given."]}, "run_times": {"this_property": ["r²SCAN+SOC single point with band energies (32 atoms, 30 k-points, with a search for the band edges over many further k-points): 34 s on 16 vCPUs (AMD EPYC)."]}}